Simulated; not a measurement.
{"formula": "Li6Pb2O7", "space_group": "P-1", "property": "refractive index and optical absorption", "method": {"name": "r²SCAN by independent particles, moved to HSE06's gap, without excitons, local fields, phonons or spin–orbit coupling", "program": "dft", "known_error": "In our tests on 54 crystals with direct gaps over 1.2 eV, it missed the refractive index measured below the gap by 3% on average, while Abbe numbers were about a quarter too high, and absorption near the edge was often only half the measured."}, "notes": ["If p, d or f levels of Pb form a band edge, spin–orbit coupling mixes them, which can brighten a weak or forbidden transition, though not one that parity forbids, and can shrink the spread between polarisations.", "The onsets share the error of HSE06's gap. In our tests on 150 semiconductors to which it gave 1 to 4 eV, HSE06 missed the measured gap by 0.3 eV on average, and was up to about 1 eV too narrow in ionic ones.", "The remaining notes are on the crystal's structure and ground state.", "The gap in r²SCAN is typically 20 to 30% too narrow, by our tests."], "values": {"refractive_index_at_long_wavelengths": 1.95, "electronic_permittivity": 3.8, "refractive_index_at_589_nm": 2.03, "refractive_index_at_589_nm_by_polarisation": {"at 15° from c": 1.97, "at 24° from a": 2.04, "at 26° from b": 2.09}, "birefringence_at_long_wavelengths": 0.101, "birefringence_at_589_nm": 0.121, "abbe_number": 13, "onset_of_direct_absorption_at_1_per_μm_eV": 2.99, "onset_above_band_gap_eV": 0.18, "onset_of_direct_absorption_at_10_per_μm_eV": 3.73, "direct_absorption_at_589_nm_per_μm": 0, "efficiency_of_an_ideal_solar_cell_0.5_μm_thick_by_direct_absorption_percent": 4.9}, "structure": {"cell": {"a": 5.569, "b": 5.499, "c": 6.112, "alpha": 67.2, "beta": 85.45, "gamma": 81.47}, "sites": [["Li", "2i", 0.123, 0.3756, 0.6782], ["Li", "2i", 0.138, 0.2499, 0.1641], ["Li", "2i", 0.4829, 0.7627, 0.5786], ["Pb", "2i", 0.3492, 0.7466, 0.0694], ["O", "1a", 0, 0, 0], ["O", "2i", 0.2078, 0.4482, 0.3572], ["O", "2i", 0.2874, 0.5254, 0.8519], ["O", "2i", 0.4616, -0.0084, 0.2438]], "relaxed_in": "r²SCAN", "starting_structure": "a calculated one from the Open Quantum Materials Database"}, "ground_state": {"method": "r²SCAN", "program": "dft", "energy_above_hull_meV_per_atom": 16, "magnetic_order": "none"}, "notes_on_the_results": {"notes": ["Every transition is moved up by 0.87 eV, which makes the least direct gap 2.84 eV, as in HSE06. The band gap in HSE06 is 2.81 eV, and without phonons nothing is absorbed between the two.", "The transition across r²SCAN's least direct gap, at Γ, is weak: its Kane energy 2|p|²/m is 0.20 eV, as a mean over polarisations. The first transition at that point whose mean Kane energy is 1 eV or more lies 0.56 eV higher.", "Some polarisation reaches 1 per μm at 2.88 eV, and at 3.22 eV all of them do, a spread of 0.33 eV. The first polarisation lies at 47° from c and the last at 40° from b, 77° apart.", "Up to 10 eV, the mean ε₂, smoothed by 0.1 eV, has peaks of 2.7 at 4.4 eV and 4.2 at 8.4 eV.", "Sunlight (AM1.5G) offers 3.0 mA/cm² above the band gap of 2.81 eV, of which a film 500 nm thick on a mirror, with no reflection at its front, absorbs 2.1. With only the radiative loss of a perfect absorber with that gap, a film's efficiency would be 4.9%."]}, "run_times": {"this_property": ["HSE06 single point with band energies (15 atoms, 64 k-points, bands at 3 k-points): 21 s on 16 vCPUs (AMD EPYC).", "r²SCAN single point with independent-particle optics (15 atoms, 120 k-points, 60-point k-mesh for the optics, 84 bands, k·p interpolation between the k-points): 55 s on 4 vCPUs (AMD EPYC).", "r²SCAN single point with independent-particle optics (15 atoms, 120 k-points, 1 k-point for the optics, 21 empty bands): 23 s on 4 vCPUs (AMD EPYC).", "Together these used 11 vCPU-minutes."]}}